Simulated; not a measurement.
{"formula": "K2UO2S2", "space_group": "C2/m", "property": "spin–orbit splittings at the band edges", "method": {"name": "r²SCAN with spin–orbit coupling", "program": "dft", "known_error": "In our tests on 11 semiconductors with no atom heavier than tellurium, r²SCAN's split-off energies were typically 5% under the measured ones (in Carrier and Wei, arXiv:cond-mat/0403409), while its gaps are usually too narrow, and its spin splittings have had only one test against measurement (Sakano et al., arXiv:1205.3005)."}, "notes": ["The bands, and so the gap, were made self-consistent with spin–orbit coupling, with no atom moved.", "The crystal has an inversion, which with time reversal keeps every level twofold, so no band's spins are split.", "Coordinates of k are in the reciprocal axes of the conventional cell.", "The remaining notes are on the crystal's structure and ground state.", "The gap in r²SCAN is typically 20 to 30% too narrow, by our tests.", "With spin–orbit coupling a gap in r²SCAN is usually too narrow, so it needn't be nearer the real one than the gap without."], "values": {"r²SCAN_gap_without_the_coupling_eV": 1.65, "r²SCAN_gap_with_the_coupling_eV": 1.31, "valence_top_at": "near k = (0.03, 0.3, −0.01)", "conduction_bottom_at": "zone-boundary point k = (0.5, 0.5, 0)", "valence_spin_splitting_meV": 0, "valence_spin_splitting_coefficient_α_eV_Å": 0, "conduction_spin_splitting_meV": 0, "conduction_spin_splitting_coefficient_α_eV_Å": 0}, "structure": {"cell": {"a": 12.578, "b": 4.069, "c": 7.336, "beta": 120.65}, "sites": [["K", "4i", 0.1798, 0, 0.7006], ["U", "2a", 0, 0, 0], ["O", "4i", 0.1618, 0, 0.0686], ["S", "4i", 0.4525, 0, 0.7225]], "relaxed_in": "r²SCAN", "starting_structure": "a guess, made by putting other elements into another crystal's structure, and relaxing or resizing it with learned potentials"}, "ground_state": {"method": "r²SCAN", "program": "dft", "energy_above_hull_meV_per_atom": 0, "magnetic_order": "none"}, "notes_on_the_results": {"notes": ["Without the coupling, the conduction edge at the zone-boundary point k = (0.5, 0.5, 0) has three levels within 157 meV. With it, the second pair of levels there lies 472 meV higher than the first, and the third 836 meV higher. The closest fit to one threefold level has a split-off energy of 642 meV. That doesn't count as a value, since they may be unrelated f levels of U.", "Without the coupling, the valence edge isn't a threefold level that lies clear of the other bands, so it gets no split-off energy."]}, "run_times": {"this_property": ["r²SCAN+SOC single point with band energies (7 atoms, 60 k-points, with a search for the band edges over many further k-points): 7 s on 16 vCPUs (AMD EPYC)."]}}